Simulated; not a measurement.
{"formula": "Pb2MnO4", "space_group": "P-42_1c", "property": "the band gap in LAK, TASK, mTASK or HLE17, semilocal stand-ins for a hybrid", "method": {"name": "a meta-GGA made for gaps, starting from the crystal as relaxed in r²SCAN+U (U = 1.7 eV on Mn)", "program": "VASP 6.6.1", "settings": {"functional": "LAK"}, "run_in": "LAK", "in_general": "Each meta-GGA is self-consistent on the ground state's structure and magnetic order, without spin–orbit coupling. Against measured gaps, our mean signed errors for s–p semiconductors and for insulators over 4.5 eV were: TASK +0.1 and −0.5 eV, mTASK +0.4 and +0.5, LAK −0.2 and −2.4, HLE17 −0.3 and −1.7, and r²SCAN −0.6 and −2.5. All were low for oxides with empty d shells, and TASK averaged −0.7 in oxides and fluorides. VASP gives the levels, and our own scripts find the band edges. Any check in GPAW calls Libxc through a wrapper of our own for LAK and HLE17, and makes some of its PAW files afresh."}, "values": {"band_gap_in_LAK_in_eV": 1.81, "excess_of_the_least_direct_gap_over_the_band_gap_in_LAK_in_eV": 0.15}, "structure": {"cell": {"a": 12.909, "c": 5.135}, "sites": [["Pb", "8e", 0.0015, 0.3292, 0.2052], ["Pb", "8e", 0.0771, 0.124, 0.7551], ["Mn", "8e", 0.1969, 0.7735, 0.7629], ["O", "8e", 0.0614, 0.7746, 0.9006], ["O", "8e", 0.0862, 0.1889, 0.3444], ["O", "8e", 0.1443, 0.7228, 0.4357], ["O", "8e", 0.1733, 0.2579, 0.9227]], "relaxed_in": "r²SCAN+U (U = 1.7 eV on Mn)", "starting_structure": "a measured one from the Crystallography Open Database"}, "notes_on_the_results": {"notes": ["Band gap in LAK, by VASP, on the structure and in the magnetic order that r²SCAN+U gave: 1.81 eV, indirect. The least direct gap is 1.96 eV. That is in the zone of the magnetic cell, which is twice as large as the crystal's primitive cell and folds its bands.", "Band gap in r²SCAN+U itself, by our DFT code in the ground state: 1.68 eV, indirect.", "Moments within atomic spheres in LAK: Mn 2.55 μB (r²SCAN+U has 2.61)."]}, "run_times": {"this_calculation": ["VASP, LAK ground state and band-edge search, including its r²SCAN start (112 atoms, 6 k-points, spin-polarised): 12 h on 60 vCPUs (Intel Xeon)."]}}